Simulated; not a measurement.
{"material": "amorphous Si₅₉P₂₄Sr₁₇ oxide", "family": "silicate glasses and oxynitrides", "design": {"base": "Si", "second": "P", "second_percent": 24, "third": "Sr", "third_percent": 17, "fourth": null, "fourth_percent": 0, "nitrogen": 0}, "nominal_atomic_percent": {"O": 66.1, "P": 8.14, "Si": 20.0, "Sr": 5.76}, "method": "One cell of this glass, which learned potentials quenched from the melt and DFT then relaxed. One cell's values scatter about the glass's. Springs kept the hot anions from pairing. So fast a quench leaves more disorder than a real glass has, and the composition may really crystallise or unmix. VASP then calculated the cells in r²SCAN+rVV10 at one k-point, without spin. A cell counts as relaxed if no force is over 0.15 eV/Å. A learned potential proposes how the ions follow a strain or a field, and directions in which it slides are pinned. That can leave one cell's modulus a fifth too high. The moduli are Voigt's averages, an upper bound. Neighbours are counted within 1.32 times the cation's usual distance to its three nearest anions, and their means are over the cations. The mean bond length averages each kind of bond's median. The formation energy is from the elements' crystals and molecules, whose runs had their own cutoff and k-meshes, with no correction. The electrons' responses are plain r²SCAN's. The spectrum is of independent electrons on a finer mesh, with the empty bands raised by HSE06's shift. Tauc's line is fitted where α is 30,000 to 200,000 per cm, and no gap is given where it ends well below the cells' lowest transitions. The index is at 633 nm, from ε∞ in a finite field, with that spectrum's dispersion.", "check_against_measurements": {"summary": "Against measurements on dense films and bulk glasses of oxides and oxynitrides, this method's mean error, and its root-mean-square error in a change, were: density 1% low and 5% (45 cases); Young's modulus 18% low and 21% (29 cases); index 1% high and 3% (34 cases); dielectric constant κ 3% low and 37% (76 cases); Tauc gap 13% low and 23% (31 cases, and 1 with no value). Over amorphous materials of all sorts, they were 1% high and 2% for 50 bond lengths, and 1% high and 13% for 53 coordination numbers. No formation energy or thermal conductivity was compared.", "properties": {"density": {"bar": "met", "least_change_taken_as_resolved": "12%"}, "Young's modulus": {"bar": "missed, with an error in a change of 21% (23% among films), against a bar of 11% and 64% for predicting no change", "least_change_taken_as_resolved": "26%"}, "refractive index": {"bar": "missed, with an error in a change of 4.1% among films, against a bar of 3.5% and 19% for predicting no change", "least_change_taken_as_resolved": "7%"}, "dielectric constant κ": {"bar": "missed, with an error in a change of 37% (45% among films), against a bar of 15% and 90% for predicting no change", "least_change_taken_as_resolved": "57%"}, "Tauc gap": {"bar": "missed, with an error in a change of 23%, against a bar of 9% and 39% for predicting no change", "least_change_taken_as_resolved": "26%"}, "mean bond length": {"bar": "missed, with an error in a change of 2.7% among films, against a bar of 2% and 22% for predicting no change", "least_change_taken_as_resolved": "4%"}, "mean coordination number": {"bar": "missed, with an error in a change of 13% (15% among films), against a bar of 10% and 69% for predicting no change", "least_change_taken_as_resolved": "17%"}}}, "atoms_in_the_cell": {"O": 65, "P": 8, "Si": 20, "Sr": 5}, "density_g_per_cm3": 2.754, "youngs_modulus_gpa": 54.937, "mean_coordination": 4.424, "mean_bond_length_angstrom": 1.823, "formation_energy_ev_per_atom": -2.855, "static_dielectric_constant": 5.425, "refractive_index": 1.537, "tauc_gap_ev": 7.162, "bulk_modulus_gpa": 33.64, "shear_modulus_gpa": 22.372, "electronic_dielectric_constant": 2.332, "hse06_gap_between_levels_at_gamma_ev": 5.762, "failures": [], "structure_from_the_learned_potential": {"cubic_cell_side_angstrom": 11.146, "positions_angstrom": {"O": [[3.569, 2.724, 7.673], [5.818, 6.263, 4.24], [6.813, 11.136, 2.811], [9.068, 8.057, 8.791], [4.252, 4.331, 4.699], [2.221, 8.069, 5.567], [6.765, 9.384, 7.988], [6.471, 4.222, 10.202], [3.806, 0.224, 6.98], [4.858, 10.542, 9.317], [0.678, 0.333, 6.3], [9.728, 8.746, 2.533], [0.707, 10.96, 11.035], [4.869, 0.867, 1.311], [8.82, 3.107, 8.598], [1.211, 4.55, 2.26], [7.851, 1.752, 4.758], [4.167, 6.553, 6.286], [1.678, 1.913, 4.758], [1.03, 2.067, 1.35], [11.057, 3.297, 9.863], [9.0, 10.812, 1.134], [8.426, 3.811, 3.004], [9.795, 6.075, 2.07], [6.624, 9.135, 4.627], [10.85, 10.638, 8.604], [2.914, 3.701, 0.337], [7.204, 6.149, 6.623], [2.498, 11.14, 1.859], [2.043, 6.458, 7.822], [6.156, 2.587, 2.936], [6.186, 8.658, 10.557], [0.898, 6.64, 3.912], [4.823, 7.024, 0.763], [4.208, 9.462, 0.694], [0.082, 10.999, 2.437], [3.345, 6.715, 3.763], [1.971, 8.811, 3.243], [7.33, 1.647, 0.827], [0.66, 2.815, 6.968], [8.379, 6.194, 4.221], [3.991, 1.958, 5.28], [3.518, 8.818, 7.608], [3.109, 2.921, 2.869], [4.509, 10.18, 3.195], [1.877, 4.346, 4.829], [0.945, 8.606, 9.834], [10.597, 9.08, 6.368], [9.219, 10.86, 3.939], [6.274, 8.749, 1.924], [2.306, 10.687, 9.001], [7.393, 10.915, 10.146], [8.243, 5.917, 9.824], [9.019, 7.765, 0.184], [10.389, 1.905, 5.02], [0.361, 7.678, 0.893], [6.965, 4.095, 5.114], [10.687, 6.507, 9.992], [9.213, 0.17, 6.545], [5.826, 1.783, 7.029], [9.434, 1.493, 10.447], [1.974, 6.352, 10.592], [10.501, 4.658, 4.151], [7.338, 5.425, 1.062], [8.9, 3.85, 11.016]], "P": [[2.089, 7.607, 4.08], [0.841, 7.262, 10.599], [4.352, 1.763, 6.826], [0.576, 1.872, 5.851], [9.215, 7.145, 9.907], [5.378, 8.385, 0.693], [9.623, 2.944, 9.842], [7.666, 4.82, 10.897]], "Si": [[9.238, 5.185, 3.303], [9.745, 10.375, 2.501], [7.097, 5.752, 5.114], [9.127, 0.851, 5.08], [6.371, 9.886, 9.385], [0.869, 4.987, 3.775], [4.355, 5.924, 4.821], [10.601, 10.495, 6.99], [6.133, 9.722, 3.297], [8.284, 0.604, 0.021], [3.037, 3.167, 4.504], [6.288, 1.263, 1.986], [2.938, 7.402, 6.986], [3.683, 10.294, 8.254], [1.051, 0.471, 1.313], [4.007, 10.706, 1.72], [0.894, 10.246, 9.608], [2.073, 3.304, 1.608], [9.988, 7.554, 1.506], [7.356, 3.05, 3.956]], "Sr": [[4.922, 4.701, 1.215], [6.768, 3.914, 7.737], [8.161, 8.472, 6.417], [1.927, 4.237, 8.898], [2.575, 10.668, 4.76]]}}, "structure_relaxed_by_dft": {"cubic_cell_side_angstrom": 11.131, "positions_angstrom": {"O": [[3.436, 2.716, 7.561], [5.816, 6.272, 4.225], [6.797, 11.121, 2.851], [9.07, 8.027, 8.782], [4.272, 4.312, 4.639], [2.235, 8.069, 5.509], [6.778, 9.367, 7.972], [6.494, 4.184, 10.186], [3.799, 0.231, 6.945], [4.855, 10.529, 9.286], [0.675, 0.469, 6.396], [9.74, 8.706, 2.552], [0.739, 10.913, 11.055], [4.861, 0.834, 1.328], [8.831, 3.071, 8.615], [1.202, 4.549, 2.229], [7.809, 1.74, 4.775], [4.127, 6.517, 6.256], [1.648, 1.973, 4.775], [1.0, 2.059, 1.353], [11.062, 3.255, 9.882], [8.989, 10.766, 1.159], [8.428, 3.764, 3.006], [9.799, 6.029, 2.05], [6.688, 9.061, 4.604], [10.818, 10.633, 8.643], [2.905, 3.683, 0.306], [7.222, 6.174, 6.61], [2.496, 0.009, 1.918], [1.987, 6.501, 7.787], [6.128, 2.59, 2.94], [6.151, 8.636, 10.534], [0.895, 6.65, 3.873], [4.825, 7.002, 0.77], [4.178, 9.43, 0.714], [0.081, 10.978, 2.475], [3.342, 6.698, 3.724], [1.987, 8.799, 3.186], [7.323, 1.627, 0.854], [0.539, 2.985, 6.894], [8.38, 6.175, 4.19], [3.981, 1.933, 5.222], [3.531, 8.811, 7.558], [3.087, 2.902, 2.836], [4.505, 10.133, 3.233], [1.914, 4.384, 4.794], [0.94, 8.587, 9.827], [10.703, 9.155, 6.342], [9.192, 10.817, 3.964], [6.266, 8.754, 1.904], [2.3, 10.652, 8.966], [7.381, 10.878, 10.156], [8.255, 5.891, 9.832], [9.024, 7.748, 0.187], [10.351, 1.891, 4.989], [0.378, 7.649, 0.893], [6.964, 4.113, 5.106], [10.688, 6.49, 9.982], [9.198, 0.182, 6.567], [5.759, 1.857, 7.035], [9.427, 1.468, 10.466], [1.997, 6.347, 10.563], [10.504, 4.64, 4.148], [7.332, 5.395, 1.069], [8.909, 3.828, 11.023]], "P": [[2.099, 7.602, 4.029], [0.858, 7.245, 10.585], [4.299, 1.775, 6.778], [0.529, 1.963, 5.85], [9.217, 7.122, 9.901], [5.36, 8.368, 0.693], [9.629, 2.91, 9.861], [7.671, 4.787, 10.897]], "Si": [[9.235, 5.147, 3.289], [9.733, 10.336, 2.529], [7.098, 5.775, 5.1], [9.089, 0.84, 5.088], [6.364, 9.862, 9.37], [0.877, 4.994, 3.747], [4.351, 5.908, 4.788], [10.615, 10.547, 7.021], [6.137, 9.685, 3.312], [8.272, 0.578, 0.05], [3.035, 3.163, 4.468], [6.27, 1.251, 2.008], [2.917, 7.408, 6.943], [3.685, 10.283, 8.216], [1.051, 0.463, 1.345], [3.994, 10.665, 1.761], [0.902, 10.224, 9.614], [2.054, 3.294, 1.575], [9.992, 7.52, 1.514], [7.331, 3.042, 3.963]], "Sr": [[4.899, 4.68, 1.233], [6.818, 3.933, 7.721], [8.222, 8.481, 6.42], [1.863, 4.263, 8.831], [2.462, 10.667, 4.747]]}}, "run_times": ["melt and quench on the learned potential PET-MAD-S 1.6 (with VASP's single points, to correct its pressure), 6 runs (98 to 100 atoms): 4,084 to 10,795 s each on 4 vCPUs (AMD EPYC, Intel Xeon).", "r²SCAN+rVV10 relaxation in VASP, 6 runs (98 to 100 atoms): 419 to 1,974 s each on 16 vCPUs (AMD EPYC, Intel Xeon).", "r²SCAN response to a field in VASP, 4 runs (98 to 100 atoms): 1,493 to 2,722 s each on 16 vCPUs (AMD EPYC, Intel Xeon).", "r²SCAN response to a field in VASP (again, by damped steps, as the Born charges had missed their sum rule), 4 runs (98 to 100 atoms): 971 to 3,324 s each on 16 vCPUs (AMD EPYC, Intel Xeon).", "r²SCAN+rVV10 force constants in VASP, 4 runs (98 to 100 atoms): 445 to 731 s each on 16 vCPUs (AMD EPYC, Intel Xeon).", "r²SCAN+rVV10 elastic constants in VASP, 6 runs (98 to 100 atoms): 841 to 1,601 s each on 16 vCPUs (AMD EPYC, Intel Xeon).", "HSE06 levels in VASP, 4 runs (98 to 100 atoms): 143 to 231 s each on 16 vCPUs (AMD EPYC, Intel Xeon).", "r²SCAN optical spectrum in VASP, 4 runs (98 to 100 atoms): 611 to 841 s each on 16 vCPUs (AMD EPYC)."]}